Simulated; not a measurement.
{"series": "Core levels of the products of the adsorption of the compounds MBr4 on Ru(0001), with a quarter layer of O in hcp hollows (2×2)", "what_changes": "the central atom M", "about": "These values are gathered from the members' own records, and the series may have further members that aren't given here. A pair of members is compared in the methods that have both. The methods disagree on it if two put it in opposite orders, each by more than any stated margin, and it's otherwise too close to tell if one is within that margin. Signs are counted likewise. A percentage is null where the mean size is within the margin. Agreement between methods doesn't show that they're right.", "quantities": [{"quantity": "shift of the named atom's line from the free molecule's, in eV", "methods_and_checks": ["Plane-wave PAW DFT in VASP 6.6.1, as the difference of total energies with and without a core hole, corrected on a surface for the hole's periodic images. Each functional takes the same structure, which r²SCAN+rVV10 in our DFT code relaxed, mostly from a learned potential's proposal. Each element's binding energies are tied to one measured line, so the functionals' agreement on their size shows little, and it's their changes between members that test them. The runs have a frozen core, and on our test molecules r²SCAN's 2p shifts of Al, Si, P and S were on average 6 to 7% larger than all-electron PySCF's, by up to 0.6 eV, and some metals' were off by as large a share or more. A small shift whose initial- and final-state parts nearly cancel can be off by a larger one. A member with unlike atoms of an element gives the sort that its note names. Unless the quantity names an element, that atom can be of another element from one member to the next, as the one that binds comes first. Outside metals each face has its own zero, its vacuum level, so a change of binding energy between faces includes that of their potentials, and spectra wouldn't show it as it stands. Members can differ in their site and coverage, and their own records have the known errors."], "members": [{"member": "SiBr4", "note": "2p3/2 of Si in Br2Si, bonded to 2 Br, and to O and Ru of the surface; counted from free SiBr4's Si bonded to 4 Br; its sort is unchecked against measurements", "r²SCAN": -4.02, "RPBE": -3.89, "PBEsol": -3.7}, {"member": "TiBr4", "note": "2p3/2 of Ti in Br3Ti, bonded to 3 Br, and to O and 2 Ru of the surface; counted from free TiBr4's Ti bonded to 4 Br; its own record has a doubt; its sort is unchecked against measurements. The runs have no spin, and for such a Ti cases with and without spin compare poorly.", "RPBE": -3.67, "PBEsol": -3.45}]}, {"quantity": "Br 3d5/2 binding energy from the Fermi level, in eV", "methods_and_checks": ["Plane-wave PAW DFT in VASP 6.6.1, as the difference of total energies with and without a core hole, corrected on a surface for the hole's periodic images. Each functional takes the same structure, which r²SCAN+rVV10 in our DFT code relaxed, mostly from a learned potential's proposal. Each element's binding energies are tied to one measured line, so the functionals' agreement on their size shows little, and it's their changes between members that test them. The runs have a frozen core, and on our test molecules r²SCAN's 2p shifts of Al, Si, P and S were on average 6 to 7% larger than all-electron PySCF's, by up to 0.6 eV, and some metals' were off by as large a share or more. A small shift whose initial- and final-state parts nearly cancel can be off by a larger one. A member with unlike atoms of an element gives the sort that its note names. Unless the quantity names an element, that atom can be of another element from one member to the next, as the one that binds comes first. Outside metals each face has its own zero, its vacuum level, so a change of binding energy between faces includes that of their potentials, and spectra wouldn't show it as it stands. Members can differ in their site and coverage, and their own records have the known errors."], "members": [{"member": "SiBr4", "note": "3d5/2 of Br, bonded to 3 Ru of the surface; its sort is unchecked against measurements", "r²SCAN": 68.91, "RPBE": 69.04, "PBEsol": 69.07}, {"member": "TiBr4", "note": "3d5/2 of Br, bonded to 3 Ru of the surface; its sort is unchecked against measurements", "r²SCAN": 69.14, "RPBE": 69.25, "PBEsol": 69.27}], "agreement": {"margin": 0.1, "all methods": {"on_each_member's_sign": {"agree": 2, "disagree": 0}, "on_each_pair's_order": {"agree": 1, "disagree": 0}}, "RPBE against r²SCAN": {"on_each_member's_sign": {"agree": 2, "disagree": 0}, "on_each_pair's_order": {"agree": 1, "disagree": 0}, "mean_difference": 0.12, "mean_absolute_difference_as_percent_of_the_mean_size": 0.2, "mean_absolute_difference_in_changes_between_members_as_percent_of_their_mean_size": 8.7}, "PBEsol against r²SCAN": {"on_each_member's_sign": {"agree": 2, "disagree": 0}, "on_each_pair's_order": {"agree": 1, "disagree": 0}, "mean_difference": 0.145, "mean_absolute_difference_as_percent_of_the_mean_size": 0.2, "mean_absolute_difference_in_changes_between_members_as_percent_of_their_mean_size": 13.0}}}, {"quantity": "shift from the substrate's own line, of a surface atom that the species has changed, in eV", "methods_and_checks": ["Plane-wave PAW DFT in VASP 6.6.1, as the difference of total energies with and without a core hole, corrected on a surface for the hole's periodic images. Each functional takes the same structure, which r²SCAN+rVV10 in our DFT code relaxed, mostly from a learned potential's proposal. Each element's binding energies are tied to one measured line, so the functionals' agreement on their size shows little, and it's their changes between members that test them. The runs have a frozen core, and on our test molecules r²SCAN's 2p shifts of Al, Si, P and S were on average 6 to 7% larger than all-electron PySCF's, by up to 0.6 eV, and some metals' were off by as large a share or more. A small shift whose initial- and final-state parts nearly cancel can be off by a larger one. A member with unlike atoms of an element gives the sort that its note names. Unless the quantity names an element, that atom can be of another element from one member to the next, as the one that binds comes first. Outside metals each face has its own zero, its vacuum level, so a change of binding energy between faces includes that of their potentials, and spectra wouldn't show it as it stands. Members can differ in their site and coverage, and their own records have the known errors."], "members": [{"member": "SiBr4", "note": "3d5/2 of surface Ru bonded to 9 Ru, and to Si of the species; its sort is unchecked against measurements", "r²SCAN": -0.29, "RPBE": -0.28, "PBEsol": -0.29}, {"member": "TiBr4", "note": "3d5/2 of surface Ru bonded to 9 Ru, and to Br of the species; its sort is unchecked against measurements", "r²SCAN": -0.43, "RPBE": -0.4, "PBEsol": -0.37}], "agreement": {"margin": 0.1, "all methods": {"on_each_member's_sign": {"agree": 2, "disagree": 0}, "on_each_pair's_order": {"agree": 0, "disagree": 0, "too_close_to_tell": 1}}, "RPBE against r²SCAN": {"on_each_member's_sign": {"agree": 2, "disagree": 0}, "on_each_pair's_order": {"agree": 1, "disagree": 0}, "mean_difference": 0.02, "mean_absolute_difference_as_percent_of_the_mean_size": 5.6, "mean_absolute_difference_in_changes_between_members_as_percent_of_their_mean_size": 14.3}, "PBEsol against r²SCAN": {"on_each_member's_sign": {"agree": 2, "disagree": 0}, "on_each_pair's_order": {"agree": 0, "disagree": 0, "too_close_to_tell": 1}, "mean_difference": 0.03, "mean_absolute_difference_as_percent_of_the_mean_size": 8.3, "mean_absolute_difference_in_changes_between_members_as_percent_of_their_mean_size": 42.9}}}]}